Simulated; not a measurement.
{"formula": "TlCaVCl6", "space_group": "P312", "property": "magnetic ground state among collinear orders", "method": {"name": "r²SCAN+U+rVV10 (U = 1 eV on V)", "program": "dft", "known_error": "On oxides and halides with a U in our tests, it told rightly whether a magnet has a net moment or is an antiferromagnet in 158 of 184, missed measured ordered moments by 0.3 μB on average, and gave an order to 10 of 11 that really have none. Its competing phases and elements may have used any of our builds. Put on one zero, their energies agreed within 0.13 meV per atom in nine of ten, but about one magnetic run in fifty ended in another state."}, "notes": ["The moments are spins alone, and a site's is that within a sphere whose radius is about 0.4 of its atom's shortest bond.", "The values with spin–orbit coupling rest on a further run, with no atom moved and the spins started along c. All the others leave it out.", "In our tests on five chlorides and bromides, the gap in r²SCAN with a U was up to 1.5 eV too narrow."], "caution": "Some of these results are doubtful; see the notes after them.", "values": {"magnetic_order": "ferromagnetic", "kind_of_order_is_decided_in_this_method": false, "net_moment_μB_per_formula_unit": 2.0, "magnetisation_T": 0.089, "site_moments_μB": {"V": 1.76}, "with_spin_orbit": {"sizes_of_spin_moments_μB": {"V": 1.76}, "net_spin_moment_μB_per_formula_unit": 2.0}, "without_it_on_the_same_k_points": {"sizes_of_spin_moments_μB": {"V": 1.76}, "net_spin_moment_μB_per_formula_unit": 2.0}, "list_of_orders": [{"order": "spins opposed in all of the V–V pairs at 6.68 Å and 2/3 at 6.72 Å", "energy_meV_per_magnetic_atom": -0.1}, {"order": "spins opposed in all of the V–V pairs at 6.68 Å and none at 6.72 Å", "energy_meV_per_magnetic_atom": -0.1}, {"order": "parallel spins", "energy_meV_per_magnetic_atom": 0}, {"order": "spins opposed in none of the V–V pairs at 6.68 Å and 2/3 at 6.72 Å", "energy_meV_per_magnetic_atom": 0.2}]}, "structure": {"cell": {"a": 6.719, "c": 6.679}, "sites": [["Tl", "1a", 0, 0, 0], ["Ca", "1d", "1/3", "2/3", 0.5], ["V", "1f", "2/3", "1/3", 0.5], ["Cl", "6l", 0.3834, 0.0358, 0.7092]], "relaxed_in": "r²SCAN+U+rVV10 (U = 1 eV on V)", "starting_structure": "a calculated one from the Alexandria database"}, "ground_state": {"method": "r²SCAN+U+rVV10", "program": "dft", "energy_above_hull_meV_per_atom": 45}, "notes_on_the_results": {"notes": ["By their coarse meshes of k-points, the list's energies can be several meV off.", "The lowest orders that were compared lie within 1 meV per magnetic atom of each other, so in this method the crystal would order only below about 10 K, if at all, unless other pairs of spins couple more strongly.", "The magnetic order is undecided, since the lowest states are too close to rank with confidence. One of them has opposed spins and no net moment, and the values are for another.", "No state is clearly lower than this one, of those found from five collinear starts. The list's distances and energies, per V, are from rougher runs with fewer k-points, on the structure relaxed from parallel spins. With the full k-points, and relaxed only where that promised a gain, the best other state lies 0.1 meV per V lower. That is so slight that parallel spins are shown by convention. The gap depends on the order: in r²SCAN+U+rVV10 and on the same k-points, another state, with opposed spins and no net moment, has a gap that is 0.17 eV wider. The list leaves out the state without moments, which lies at +2031.", "The electrons with a U may settle in several states, and this is the lowest that a search found in this cell."]}}